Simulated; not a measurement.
{"formula": "AgTe", "space_group": "Pnma", "property": "orbital make-up of the electronic states", "method": {"name": "r²SCAN+rVV10, with Löwdin's projections of the states", "program": "our DFT code", "known_error": "In our tests on 61 crystals, our DFT code and VASP agreed within 0.05 eV on a centre and 1 point on a share nine times in ten, but another choice of orbitals often changes a share by 10 to 60% of itself, and typically moves a centre by 0.1 eV, or by 0.3 for an early metal's d and 0.7 for a metal's p."}, "notes": ["Our DFT code projects the states on free atoms' orbitals, made orthogonal by Löwdin's method, and our own script averages over energy, so counts and shares are approximate.", "A shell's centre is the mean energy of the middle 80% of its filled states, over all its element's atoms, and its marks are the means around their 10% and 90% points. Its count includes its share of the bonds, so a formally empty shell has one too.", "Energies are from the valence-band top, and states are counted down to −12 eV, or −17 for Te 5s and Te 5p. A shell may have gaps between its marks, so its centre is a mean and needn't be a level. Weight in a distant band can pull a mark far out, and the centre too.", "The shares of the highest filled and the lowest empty state are means over any states that are degenerate with them. Those within 0.3 eV can differ, since a flatter band nearby can outweigh that state.", "The rest of the states lies in shells that aren't named, such as most elements' outer s, or in no orbital, as between the atoms. Most metals' empty p shells aren't projected on, so their neighbours' counts and shares take in part of that weight.", "These states are calculated without spin–orbit coupling, which would split Te 5p.", "The remaining notes are on the crystal's structure and ground state.", "r²SCAN+rVV10 puts Cu's and Ag's filled d levels too high, so such a compound's gap is typically 0.6 to 1.1 eV too narrow, and can close."], "caution": "The crystal's structure or ground state is in some doubt; see the notes after the results.", "values": {"filled_shells": {"Ag 4d": {"electrons_per_atom": 9.9, "centre_eV": -4.25, "lower_mark_eV": -5.3, "upper_mark_eV": -2.9}, "Te 5s": {"electrons_per_atom": 1.9, "centre_eV": -11.39, "lower_mark_eV": -12.9, "upper_mark_eV": -6.6}, "Te 5p": {"electrons_per_atom": 4.4, "centre_eV": -2.99, "lower_mark_eV": -5.6, "upper_mark_eV": -0.7}}, "shares_within_0.3_eV_of_the_valence_band_top_percent": {"Te 5p": 77, "Ag 4d": 17, "Te 5s": 1, "the rest": 4}, "shares_within_0.3_eV_of_the_conduction_band_bottom_percent": {"Te 5p": 62, "Te 5s": 12, "Ag 4d": 5, "the rest": 22}, "shares_of_the_highest_filled_state_percent": {"Te 5p": 76, "Ag 4d": 18, "Te 5s": 2, "the rest": 4}, "shares_of_the_lowest_empty_state_percent": {"Te 5p": 60, "Te 5s": 16, "Ag 4d": 8, "the rest": 16}}, "structure": {"cell": {"a": 19.889, "b": 8.942, "c": 4.656}, "sites": [["Ag", "4c", 0.0579, 0.25, 0.2106], ["Ag", "4c", 0.3457, 0.25, 0.2152], ["Ag", "8d", 0.0688, 0.0039, 0.6088], ["Te", "4c", 0.2402, 0.25, 0.8106], ["Te", "4c", 0.4747, 0.25, 0.7989], ["Te", "8d", 0.1586, 0.0227, 0.069]], "relaxed_in": "r²SCAN+rVV10", "starting_structure": "a measured one from the Crystallography Open Database"}, "ground_state": {"method": "r²SCAN+rVV10", "program": "our DFT code", "energy_above_hull_meV_per_atom": 8, "magnetic_order": "none"}, "notes_on_the_results": {"notes": ["The remaining notes are on the crystal's structure and ground state.", "Learned potentials relaxed some other structures of this formula and put them higher, and DFT didn't calculate them, so one may still be lower."]}, "run_times": {"this_property": ["Our DFT code, r²SCAN+rVV10 single point with density of states (32 atoms, 84 k-points, 252-point k-mesh for the density of states): 2.6 min on 16 vCPUs (AMD EPYC)."]}}